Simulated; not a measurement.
{"formula": "Y2Cu3Zn5", "space_group": "P-4m2", "property": "plasma frequency and Fermi velocity", "method": {"name": "r²SCAN", "program": "The DFT code and BoltzTraP2 26.3.1", "known_error": "In our tests on 28 metals, its plasma frequencies missed the measured ones by 13% in the median and were mostly too high, most of all in the magnets Fe and FeSn, at 1.7 and 2.6 times the measured."}, "notes": ["BoltzTraP2 interpolated the bands from 1956 irreducible k-points. The sums over the Fermi surface are at 300 K, without spin–orbit coupling. The plasma frequency is Drude's, unscreened. All electrons are taken to have one mean free path λ, which isn't calculated. Correlations that make electrons heavier are left out."], "values": {"plasma_frequency_eV": 5.82, "rms_fermi_velocity_1e5_m_per_s": 6.54, "resistivity_times_mean_free_path_1e-16_ohm_m2": 9.98, "lowest_plasma_frequency_eV": 3.95, "highest_plasma_frequency_eV": 6.56, "resistivity_times_mean_free_path_along_best_axis_1e-16_ohm_m2": 7.78, "resistivity_times_mean_free_path_along_worst_axis_1e-16_ohm_m2": 23.0}, "structure": {"cell": {"a": 3.968, "c": 10.725}, "sites": [["Y", "2g", 0, 0.5, 0.239], ["Cu", "1a", 0, 0, 0], ["Cu", "2g", 0, 0.5, 0.8674], ["Zn", "1b", 0.5, 0.5, 0], ["Zn", "1c", 0.5, 0.5, 0.5], ["Zn", "1d", 0, 0, 0.5], ["Zn", "2g", 0, 0.5, 0.6448]], "relaxed_in": "r²SCAN", "starting_structure": "a calculated one from the Alexandria database"}, "ground_state": {"method": "r²SCAN", "program": "dft", "energy_above_hull_meV_per_atom": 80, "magnetic_order": "none"}, "notes_on_the_results": {"notes": ["The plasma frequency is 6.56 eV in the ab plane and 3.95 along c, with a root mean square of 5.82. On their own k-mesh, these sums have 0.51 states per eV and atom at the Fermi level.", "The resistivity times λ is 7.78 × 10⁻¹⁶ Ω m² in the ab plane and 23.0 along c, with a harmonic mean of 9.98."]}, "run_times": {"this_property": ["r²SCAN single point with band energies (10 atoms, 256 k-points, bands at 56 k-points): 41 s on 4 vCPUs (Intel Xeon).", "r²SCAN single point with band energies, 9 runs (10 atoms, 256 k-points): from 6 s (bands at 126 k-points) to 38 s (bands at 978 k-points) on 16 vCPUs, summing to 3.1 min.", "BoltzTraP2, band interpolation and Boltzmann transport, 5 runs (10 atoms, 9 bands): from 7 s (56 irreducible k-points) to 46 s (1,956 irreducible k-points) on 4 vCPUs (AMD EPYC), summing to 99 s.", "Together these used 60 vCPU-minutes."]}}